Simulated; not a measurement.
{"formula": "MgAg5Sn", "space_group": "C2/c", "property": "Mössbauer parameters", "of": {"nucleus": "119Sn"}, "method": {"name": "r²SCAN", "program": "dft", "known_error": "In our tests its isomer shifts missed 27 measured ones by 0.12 mm/s on average, and its splittings were typically a quarter off, and too large for tin(II)."}, "notes": ["The parameters are for atoms at rest. Velocities are for the γ ray of 23.87 keV. The splitting has the sign of eQVzz, for the excited level's tabulated quadrupole moment Q of −132 mb (Stone, IAEA, INDC(NDS)-0833, 2021).", "The isomer shift is against CaSnO₃ or SnO₂, from the density at the nucleus by a straight line that is fitted to the measured shifts of 27 sites. How well it ranks similar crystals hasn't been tested.", "Spin–orbit coupling is left out, which can move the gradients at and beside Sn. In our tests it moved some heavy elements' by next to nothing, and Bi's in Bi₂Se₃ by over half.", "Where the asymmetry is near 1, the signs and Vzz's axis say little.", "The remaining notes are on the crystal's structure and ground state.", "r²SCAN puts grey tin, the reference for Sn, about 0.1 eV per atom too far below white tin, the metal (against the real difference in Mehl et al., arXiv:2010.07168). So a metal's formation energy can be about 0.1 eV too high for each Sn atom, as our fit to measured intermetallics also finds, with a wide scatter. That changes its energy above the hull only where elemental Sn is a competing phase."], "structure": {"cell": {"a": 7.21, "b": 8.015, "c": 9.762, "beta": 111.25}, "sites": [["Mg", "4e", 0, 0.2463, 0.25], ["Ag", "4e", 0, 0.5903, 0.25], ["Ag", "8f", 0.1181, 0.0715, 0.6623], ["Ag", "8f", 0.1809, 0.4039, 0.5377], ["Sn", "4c", 0.25, 0.25, 0]], "relaxed_in": "r²SCAN", "starting_structure": "a calculated one from the Alexandria database"}, "values": {"sites": {"Sn": {"isomer_shift_mm_per_s": 2.19, "quadrupole_splitting_mm_per_s": -0.97, "Vzz_1e21_V_per_m2": 10.6, "asymmetry": 0.84, "Vzz_axis": "at 76° to its shortest bond (to Ag)"}}}, "ground_state": {"method": "r²SCAN", "program": "dft", "energy_above_hull_meV_per_atom": 67, "magnetic_order": "none"}, "notes_on_the_results": {"notes": ["By Löwdin's projections, Sn's valence shell holds 1.70 s and 3.34 p electrons, of which the p orbital along the axis of Vzz holds 1.09 electrons, and the two across it 1.13 each on average. These counts move charge from anions to cations, so they compare only between sites with like neighbours, and to about 0.03 electron. In our tests an imbalance of under 0.2 electron followed the gradient poorly. In a few test crystals an s electron was worth about +3.6 mm/s of shift, and a p electron −0.4."]}, "run_times": {"this_property": ["r²SCAN single point with electric field gradients, 2 runs (14 atoms): 12 s (324 k-points) and 22 s (768 k-points) on 16 vCPUs (AMD EPYC).", "r²SCAN single point (14 atoms, 324 k-points): 23 s on 16 vCPUs (AMD EPYC).", "Together these used 15 vCPU-minutes."]}}